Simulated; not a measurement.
{"formula": "Cr3NiRh12", "space_group": "P4/mmm", "property": "relaxed structure and formation energy", "method": {"name": "r²SCAN", "program": "dft", "known_error": "On magnetic metals in our tests, it missed measured formation enthalpies by 0.08 eV per atom and volumes by 2% on average. Its competing phases and elements may have used any of our builds. Put on one zero, their energies agreed within 0.13 meV per atom in nine of ten, but about one magnetic run in fifty ended in another state."}, "notes": ["A learned potential took the relaxation's first steps, and DFT finished it. No distortion of lower symmetry was looked for, except any that an order of spins or orbitals brings, so the crystal may be unstable against one.", "The hull is built from a list of measured and predicted phases of these elements, in the same method. Most of those were relaxed by a learned potential and then loosely by DFT, which in a few left the potential's cell as it was.", "In our tests the cohesive energies of 22 transition metals missed by 0.4 eV per atom on average, and a compound carries its elements' errors in proportion.", "The states at the Fermi level are averaged over about 0.1 eV.", "A label such as Cr1 counts that element's sites, in the structure's order.", "The formation energy is relative to antiferromagnetic bcc Cr, ferromagnetic fcc Ni and fcc Rh.", "Our list of phases has no other structure of this formula, so none was compared.", "r²SCAN puts the magnetic metals Cr, Fe and Co too low in energy beside many of their compounds, so one that has been made can seem unstable, most of all where that element is among its competing phases. In our tests, the formation energies of CoSb, Co₂P, Zr₂Co, HfCo₂, FeGe, FeSi and Cr₃Si lay about 0.1 to 0.2 eV per atom above measured ones, but those of Pt's alloys with Cr or Fe (CrPt₃, FePt, FePt₃ and Fe₃Pt) lay about as far below.", "r²SCAN can give a metal moments that are too large, or that the real one lacks, and can choose the wrong order."], "caution": "Some of these results are doubtful; see the notes after them.", "structure": {"cell": {"a": 3.774, "c": 15.1}, "sites": [["Cr", "1a", 0, 0, 0], ["Cr", "2g", 0, 0, 0.2521], ["Ni", "1b", 0, 0, 0.5], ["Rh", "1c", 0.5, 0.5, 0], ["Rh", "1d", 0.5, 0.5, 0.5], ["Rh", "2h", 0.5, 0.5, 0.2509], ["Rh", "4i", 0, 0.5, 0.1256], ["Rh", "4i", 0, 0.5, 0.3763]], "relaxed_in": "r²SCAN", "before_relaxation": {"source": "a calculated one from the Alexandria database", "space_group": "P4/mmm", "cell": {"a": 3.8, "c": 15.193}, "sites": [["Cr", "1a", 0, 0, 0], ["Cr", "2g", 0, 0, 0.2532], ["Ni", "1b", 0, 0, 0.5], ["Rh", "1c", 0.5, 0.5, 0], ["Rh", "1d", 0.5, 0.5, 0.5], ["Rh", "2h", 0.5, 0.5, 0.2496], ["Rh", "4i", 0, 0.5, 0.1249], ["Rh", "4i", 0, 0.5, 0.3741]]}}, "values": {"formation_energy_eV_per_atom": -0.109, "energy_above_hull_meV_per_atom": 7, "cohesive_energy_eV_per_atom": 5.13, "band_gap_eV": 0.0, "states_at_fermi_level_per_eV_per_atom": 0.93, "unenhanced_sommerfeld_coefficient_mJ_per_K2_per_mol_of_atoms": 2.2, "density_g_per_cm3": 11.19, "volume_Å3_per_atom": 13.44, "magnetic_order": "antiferromagnetic", "kind_of_order_is_decided_in_this_method": false, "net_moment_μB_per_formula_unit": 0.0, "dimensions_of_bonding": 3, "is_polar": false, "nearest_neighbours_Å": {"Ni–Rh": 2.65, "Rh–Rh": 2.65, "Cr–Rh": 2.66}, "neighbours": {"Cr1 and Cr2": "12 Rh at 2.66 to 2.69 Å [cuboctahedron]", "Ni": "12 Rh (8 at 2.65 and 4 at 2.67 Å) [cuboctahedron]", "Rh1, Rh3 and Rh4": "4 Cr at 2.67 to 2.69 Å and 8 Rh at 2.67 Å [cuboctahedron]", "Rh2": "8 Rh at 2.65 Å and 4 Ni at 2.67 Å [cuboctahedron]", "Rh5": "2 Ni at 2.65 Å, 8 Rh (2 at 2.65 and 6 at 2.67 Å) and 2 Cr at 2.66 Å [cuboctahedron]"}, "shortest_distances_of_other_pairs_Å": {"Cr–Ni": 3.74, "Cr–Cr": 3.77, "Ni–Ni": 3.77}, "lowest_mixture_of_other_formulas": [{"formula": "CrRh3", "space_group": "Pm-3m", "share_of_atoms": 0.75, "formation_energy_eV_per_atom": -0.155, "structure_is_from": "the Materials Project"}, {"formula": "Rh", "share_of_atoms": 0.172}, {"formula": "Ni4Rh", "space_group": "I4/m", "share_of_atoms": 0.078, "formation_energy_eV_per_atom": -0.002, "structure_is_from": "Alexandria"}], "energy_above_that_mixture_meV_per_atom": 7}, "notes_on_the_results": {"notes": ["The magnetic order is undecided, since the lowest states are too close to rank with confidence."]}, "run_times": {"relaxation_and_ground_state": ["The learned potential PET-OMat, first guess at the structure, which DFT may not use (16 atoms): 14 s on 4 vCPUs (Intel Xeon).", "r²SCAN single point (16 atoms, 50 k-points, spin-polarised): 90 s on 4 vCPUs (Intel Xeon).", "r²SCAN single point (16 atoms, 196 k-points, spin-polarised, light settings): 63 s on 16 vCPUs (AMD EPYC).", "r²SCAN relaxation (16 atoms, 196 k-points, spin-polarised, 5 steps): 30 s on 16 vCPUs (Intel Xeon).", "r²SCAN single point, 5 runs (16 atoms, light settings): from 33 s (196 k-points) to 85 s (196 k-points, spin-polarised) on 4 vCPUs (Intel Xeon), summing to 4.8 min.", "r²SCAN single point, 14 runs (spin-polarised): from 13 s (32 atoms, 100 k-points, light settings) to 2.0 min (32 atoms, 128 k-points, light settings) on 16 vCPUs, summing to 12 min.", "r²SCAN single point, with its SCF unconverged (16 atoms, 196 k-points, spin-polarised, light settings): 9.2 min on 4 vCPUs (Intel Xeon).", "r²SCAN single point with band energies (32 atoms, 486 k-points, bands at 69 k-points, spin-polarised): 3.1 min on 16 vCPUs (Intel Xeon).", "Together these used 5.4 vCPU-hours."]}}